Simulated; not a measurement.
{"formula": "Ra2PbHfO6", "space_group": "Fm-3m", "property": "refractive index and optical absorption", "method": {"name": "r²SCAN by independent particles, moved to HSE06's gap, without excitons, local fields, phonons or spin–orbit coupling", "program": "dft", "known_error": "In our tests on 54 crystals with direct gaps over 1.2 eV, it missed the refractive index measured below the gap by 3% on average, while Abbe numbers were about a quarter too high, and absorption near the edge was often only half the measured."}, "notes": ["If p, d or f levels of Pb form a band edge, spin–orbit coupling mixes them, which can brighten a weak or forbidden transition, though not one that parity forbids.", "The onsets share the error of HSE06's gap. In our tests on 150 semiconductors to which it gave 1 to 4 eV, HSE06 missed the measured gap by 0.3 eV on average, and was up to about 1 eV too narrow in ionic ones.", "The remaining notes are on the crystal's structure and ground state.", "Nearly all the compounds of Ra from which the hull is built are copies of like elements' compounds, so a missing competing phase is likelier than usual.", "The gap in r²SCAN is typically 20 to 30% too narrow, by our tests."], "values": {"refractive_index_at_long_wavelengths": 2.11, "electronic_permittivity": 4.46, "refractive_index_at_589_nm": 2.17, "abbe_number": 23, "onset_of_direct_absorption_at_1_per_μm_eV": 3.76, "onset_above_band_gap_eV": 0.29, "onset_of_direct_absorption_at_10_per_μm_eV": 4.27, "direct_absorption_at_589_nm_per_μm": 0, "efficiency_of_an_ideal_solar_cell_0.5_μm_thick_by_direct_absorption_percent": 0.4}, "structure": {"cell": {"a": 8.54}, "sites": [["Ra", "8c", 0.25, 0.25, 0.25], ["Pb", "4a", 0, 0, 0], ["Hf", "4b", 0.5, 0.5, 0.5], ["O", "24e", 0.2558, 0, 0]], "relaxed_in": "r²SCAN", "starting_structure": "a guess, made by putting other elements into another crystal's structure, with its cell estimated from like compounds, by learned potentials and a fit to DFT's volumes"}, "ground_state": {"method": "r²SCAN", "program": "dft", "energy_above_hull_meV_per_atom": 0, "magnetic_order": "none"}, "notes_on_the_results": {"notes": ["Every transition is moved up by 1.01 eV, which makes the least direct gap 3.51 eV, as in HSE06. The band gap in HSE06 is 3.47 eV, and without phonons nothing is absorbed between the two.", "The transition across r²SCAN's least direct gap, at Γ, is forbidden or nearly so: its Kane energy 2|p|²/m is under 0.01 eV. The first transition at that point whose mean Kane energy is 1 eV or more lies 0.24 eV higher.", "Up to 11 eV, the mean ε₂, smoothed by 0.1 eV, has peaks of 4.7 at 4.7 eV, 4.6 at 7.3 eV, 7.4 at 8.0 eV and 4.3 at 9.8 eV.", "Spin–orbit coupling, which is left out, narrows the band gap by 0.07 eV, but hardly changes the least direct one."]}, "run_times": {"this_property": ["HSE06 single point with band energies (10 atoms, 4×4×4 k-mesh, bands at 1 k-point): 21 s on 16 vCPUs (Intel Xeon).", "r²SCAN single point with independent-particle optics, 2 runs (10 atoms, 5×5×5 k-mesh): 13 s (1 k-point for the optics, 31 empty bands) and 83 s (48 empty bands, k·p interpolation between the k-points) on 4 vCPUs (Intel Xeon).", "Together these used 12 vCPU-minutes."]}}